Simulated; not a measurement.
{"formula": "BiCu2O4", "space_group": "Fddd", "property": "band gap", "method": {"name": "HSE06, without phonons or spin–orbit coupling", "program": "dft", "known_error": "In our tests HSE06 and r²SCAN disagreed on which magnets are half-metals, as on Co₂MnSi and Co₂FeSi, and we have no test of one spin's gap against measurement."}, "notes": ["HSE06 exaggerates a metal's splitting of the spins, and can make a half-metal of one that really has no such gap, or no moments.", "The calculation keeps the crystal's symmetry, so it could miss a gap that needs orbitals or charges to order, or atoms to pair.", "The remaining notes are on the crystal's structure and ground state.", "r²SCAN binds monovalent Cu in oxides too weakly against divalent Cu and the metal, by about 0.1 eV for each Cu atom in our test against measurement. So it makes Cu₂O unstable against CuO and Cu, though the real one is stable.", "Without a U, r²SCAN can turn an insulating oxide or halide with moments into a metal.", "r²SCAN can give a metal moments that are too large, or that the real one lacks, and can choose the wrong order."], "caution": "The crystal's structure or ground state is in some doubt; see the notes after the results.", "values": {"band_gap_eV": 0.0, "gap_of_one_spin_eV": 2.29}, "structure": {"origin_choice": 2, "cell": {"a": 6.528, "b": 9.162, "c": 11.674}, "sites": [["Bi", "8a", 0.125, 0.125, 0.125], ["Cu", "16d", 0.5, 0.5, 0.5], ["O", "32h", 0.0339, 0.2969, 0.989]], "relaxed_in": "r²SCAN", "starting_structure": "a calculated one from the Alexandria database"}, "ground_state": {"method": "r²SCAN", "program": "dft", "energy_above_hull_meV_per_atom": 107, "band_gap_eV": 0.0, "band_gap_with_spin_orbit_eV": 0.0, "magnetic_order": "ferromagnetic", "kind_of_order_is_decided_in_this_method": false}, "notes_on_the_results": {"notes": ["It is a half-metal in HSE06: the minority spin has a gap of 2.29 eV, with the Fermi level about 0.7 eV above the gap's lower edge.", "In r²SCAN it isn't a half-metal.", "The remaining notes are on the crystal's structure and ground state.", "The crystal lies 107 meV per atom above another structure of this formula, one from our own calculations in space group I4_1/a.", "The magnetic order is undecided, since the lowest states are too close to rank with confidence."]}, "run_times": {"this_property": ["HSE06 single point with band energies, with its SCF unconverged (14 atoms, 105 k-points, bands at 16 k-points, spin-polarised): 2.2 min on 16 vCPUs (AMD EPYC).", "HSE06 single point with band energies, 2 runs (14 atoms, 105 k-points, bands at 16 k-points, spin-polarised): 10 to 18 min each on 16 vCPUs (AMD EPYC).", "PBEsol+U single point, 2 runs (14 atoms, 3×3×3 k-mesh, spin-polarised): 7 to 8 s each on 4 vCPUs (AMD EPYC).", "PBEsol+U search for the lowest filling of the orbitals (14 atoms, 3×3×3 k-mesh, spin-polarised, light settings): 9 s on 4 vCPUs (AMD EPYC).", "Together these used 8.2 vCPU-hours."]}}